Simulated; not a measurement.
{"formula": "RbSrBrCl2", "space_group": "P4/mbm", "property": "refractive index and optical absorption", "method": {"name": "r²SCAN+rVV10 by independent particles, moved to HSE06's gap, without excitons, local fields, phonons or spin–orbit coupling", "program": "dft", "known_error": "In our tests on 54 crystals with direct gaps over 1.2 eV, it missed the refractive index measured below the gap by 3% on average, while Abbe numbers were about a quarter too high, and absorption near the edge was often only half the measured."}, "notes": ["The onsets rest on HSE06's gap, which is too narrow in such halides, and leave out excitons, which lower a real edge and so take back part of that error. In our tests on five, that gap lay from 1.5 eV under the measured edge of absorption to 0.3 above it.", "The remaining notes are on the crystal's structure and ground state.", "The gap of a halide in r²SCAN+rVV10 is typically 25 to 35% too narrow, by our tests."], "values": {"refractive_index_at_long_wavelengths": 1.63, "electronic_permittivity": 2.64, "refractive_index_at_589_nm": 1.65, "refractive_index_at_589_nm_by_polarisation": {"across c": 1.64, "along c": 1.66}, "birefringence_at_long_wavelengths": 0.017, "birefringence_at_589_nm": 0.019, "abbe_number": 43, "onset_of_direct_absorption_at_1_per_μm_eV": 6.16, "onset_above_band_gap_eV": 0.16, "onset_of_direct_absorption_at_10_per_μm_eV": 7.04, "direct_absorption_at_589_nm_per_μm": 0, "efficiency_of_an_ideal_solar_cell_0.5_μm_thick_by_direct_absorption_percent": 0.0}, "structure": {"cell": {"a": 7.603, "c": 5.977}, "sites": [["Rb", "2c", 0, 0.5, 0.5], ["Sr", "2a", 0, 0, 0], ["Br", "2b", 0, 0, 0.5], ["Cl", "4g", 0.1663, 0.6663, 0]], "relaxed_in": "r²SCAN+rVV10", "starting_structure": "a calculated one, made by putting other elements into a structure from the Materials Project or the Crystallography Open Database and relaxing it with the learned potential PET-OMat"}, "ground_state": {"method": "r²SCAN+rVV10", "program": "dft", "energy_above_hull_meV_per_atom": 55, "magnetic_order": "none"}, "notes_on_the_results": {"notes": ["Every transition is moved up by 0.73 eV, which makes the least direct gap 6.02 eV, as in HSE06. The band gap in HSE06 is 6.00 eV, and without phonons nothing is absorbed between the two.", "The transition across r²SCAN+rVV10's least direct gap, at Γ, is allowed: its Kane energy 2|p|²/m is 1.78 eV, as a mean over polarisations (2.7 across c and 0.00 along c). That is summed over the 2 transitions within about 0.03 eV of the lowest.", "Some polarisation reaches 1 per μm at 6.08 eV, and at 6.25 eV all of them do, a spread of 0.17 eV. By axis, it is first reached at 6.08 eV across c and 6.25 eV along c.", "Up to 13 eV, the mean ε₂, smoothed by 0.1 eV, has peaks of 4.4 at 8.2 eV, 4.3 at 9.0 eV and 3.2 at 11.2 eV."]}, "run_times": {"this_property": ["HSE06 single point (10 atoms, 16 k-points): 8 s on 16 vCPUs (Intel Xeon).", "r²SCAN+rVV10 single point with independent-particle optics (10 atoms, 48 k-points, 12-point k-mesh for the optics, 110 bands, k·p interpolation between the k-points): 63 s on 4 vCPUs (Intel Xeon).", "r²SCAN+rVV10 single point with independent-particle optics (10 atoms, 48 k-points, 1 k-point for the optics, 42 empty bands): 30 s on 4 vCPUs (Intel Xeon).", "Together these used 8.3 vCPU-minutes."]}}